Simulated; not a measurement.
{"material": "amorphous SiO₂/largely crystalline HfO₂ with an oxide layer of 50% Ta and 50% Y", "family": "dipole layers between amorphous silica and largely crystalline hafnia", "design": {"dopant": "Y", "codopant": "Ta", "share": 50}, "added_cations_1e14_per_cm2": {"Ta": 3.63, "Y": 3.63}, "method": "Learned potentials made this structure. NEP89 quenched the two films, and PET-MAD relaxed them, and then, with every mass set to 25 u, melted the middle of the stack at 5000 K, held it at 3200 K for 4.5 ps, cooled it to 1400 K in 9 ps and then to 100 K, and relaxed it. r²SCAN at 500 eV (PAW, Γ point, dipole correction) then relaxed it for up to 12 steps, towards 0.12 eV/Å. Atoms tagged 0 stayed where the potentials put them, and those tagged 2 moved as one body. The undoped stacks' and crystalline oxides' values were calculated beforehand in the DFT code, with the same PAW files. A threshold shift is the vacuum step of a blank, which is the same stack with a layer of HfO₂, less this stack's.", "check_against_measurements": "This method missed its check: for six elements, differences between mean shifts were 0.32 V off, where 0.25 was allowed and predicting no change gives 0.44. That supports a large change's direction, and not its size. The other quantities are unchecked. Measured with Y alone, in other stacks: −0.14 V for 0.1 nm of its oxide, and −0.22 V for 0.7 nm (Zheng et al., IEEE Transactions on Electron Devices, 2022).", "limits": "There is no silicon channel, gate metal or fixed charge, and the layer was put at the interface by hand. The potentials have no explicit long-range electrostatics. PET-MAD's energies favour large dipoles more than r²SCAN's do, so it probably exaggerates differences between layers. The slab's free faces can set its gap. The melt's height is fixed by an assumed volume for each oxide, which the added thickness mostly repeats.", "note": "This is one small glass. Its step scatters from glass to glass by 0.6 to 1.2 V, depending on the layer, so only the mean of many is a prediction. A state's shares are as the DFT code divides it among the atoms, and another division would give other shares.", "zero_of_the_shifts": "The blank only adds HfO₂ to HfO₂, which should shift nothing, yet its vacuum step lies 0.26 ± 0.05 V from that of the stack with no layer, for an unknown cause. So the zero of these shifts is unsure by about that much, and those from the blank were mostly more negative than the measured ones. This layer's mean shift is negative from the blank and positive from the stack with no layer, so the calculation doesn't show which way it moves a threshold.", "threshold_shift_of_all_cells_V": {"mean": -0.255, "standard_error": 0.076, "cells": 125, "mean_from_the_stack_with_no_layer": 0.014}, "r2SCAN": {"vacuum_step_hafnia_less_silica_eV": -0.849, "slab_gap_eV": 4.011, "highest_filled_state_shares": {"O": 0.96, "Si": 0.0, "Hf": 0.04, "Y": 0.0, "Ta": 0.0}, "lowest_empty_state_shares": {"O": 0.38, "Si": 0.01, "Hf": 0.19, "Y": 0.04, "Ta": 0.39}, "threshold_shift_V": -0.811, "largest_force_left_eV_per_angstrom": 0.322, "dopants": {"Ta": {"effective_coordination_number": 4.99, "oxygen_bond_angstrom": 1.935, "share_of_its_oxygens_on_Si": 0.0, "share_of_its_oxygens_on_Hf": 0.61}, "Y": {"effective_coordination_number": 5.19, "oxygen_bond_angstrom": 2.25, "share_of_its_oxygens_on_Si": 0.35, "share_of_its_oxygens_on_Hf": 0.41}}, "Si_O_Si_bridges": 45, "oxygens_on_one_Si": 6, "O_O_bonds": 0}, "structure_from_the_learned_potentials": {"cell_angstrom": [10.5, 10.5, 29.0], "elements": "O O O O O O Si O O O O Si O Si O O O O O O Si Si O O O Si O O Si Si O O Si O O O Si Si O O O Si O Si O Si O O O O O Si Si Si O O Si Si O Si O Si O Si O O O Si O O O Si O Hf Hf O O Hf O Hf Hf O O Hf O O Hf O O O O O Hf Hf Hf O O O O O O Hf O Hf O O O Hf O Hf O Hf Hf Hf O O Hf O O O O O O Hf O O O O O O O O Hf O O O Hf Hf O O Hf Hf O O O Y O Ta O Ta O Y O Ta O O Y Y O O O O O O O O O Ta", "tags": "011100101001001010101011100101000010110010110100011001110010010011011101122211221122222221111111222122221222111221111121211112221121122121222111111111111111111111111111", "positions_angstrom": [[5.513, 0.102, 5.366], [9.557, 0.572, 9.553], [8.238, 6.422, 12.113], [6.654, 7.066, 9.981], [1.048, 9.253, 6.129], [4.401, 6.578, 8.254], [4.303, 3.849, 9.461], [0.268, 1.223, 5.324], [5.524, 1.36, 12.425], [9.171, 1.807, 7.311], [7.974, 6.078, 5.196], [4.927, 2.847, 12.203], [6.774, 4.021, 6.175], [9.333, 6.546, 7.938], [7.948, 0.532, 11.727], [2.059, 8.61, 8.443], [8.663, 8.754, 10.709], [5.366, 3.629, 8.256], [9.235, 6.543, 9.557], [2.837, 3.448, 8.816], [5.363, 7.588, 9.152], [8.251, 4.642, 5.975], [4.187, 5.223, 10.381], [5.684, 7.834, 14.497], [3.321, 2.998, 12.791], [6.03, 10.327, 8.38], [4.247, 4.987, 6.212], [6.179, 0.18, 9.951], [10.263, 1.562, 8.463], [2.671, 8.467, 9.944], [8.074, 7.434, 7.383], [4.642, 2.486, 5.957], [9.298, 1.867, 5.69], [9.106, 3.44, 5.253], [10.472, 10.412, 11.862], [2.879, 0.58, 5.865], [6.356, 0.237, 11.589], [2.152, 4.146, 12.516], [4.71, 0.629, 7.839], [7.489, 8.835, 5.27], [2.079, 0.712, 13.091], [4.408, 0.924, 6.249], [2.339, 7.091, 10.764], [1.519, 0.386, 11.635], [7.22, 0.104, 7.326], [3.587, 6.281, 11.46], [5.75, 8.758, 8.142], [9.016, 5.047, 7.364], [2.831, 7.26, 6.308], [1.741, 1.649, 10.634], [2.221, 9.696, 10.831], [1.318, 0.357, 6.245], [1.547, 7.996, 7.035], [1.62, 3.05, 9.846], [2.784, 5.609, 12.731], [1.553, 4.17, 11.019], [7.268, 7.373, 5.95], [4.265, 6.544, 6.632], [5.928, 9.342, 12.276], [5.257, 3.793, 6.644], [1.049, 0.831, 7.782], [4.948, 8.392, 13.163], [5.643, 7.14, 5.99], [7.098, 10.354, 5.714], [4.728, 2.8, 10.594], [4.29, 8.374, 10.081], [0.276, 7.023, 7.318], [9.149, 10.293, 10.928], [4.865, 6.948, 12.249], [0.224, 2.991, 9.058], [8.124, 0.929, 5.052], [8.18, 7.173, 10.668], [2.269, 9.512, 20.288], [0.477, 1.689, 23.517], [0.478, 6.944, 23.515], [5.73, 2.842, 23.938], [2.409, 4.258, 20.306], [2.123, 3.098, 18.656], [9.231, 8.094, 23.94], [9.228, 9.529, 22.411], [0.342, 0.585, 19.874], [0.371, 7.181, 18.008], [2.222, 8.092, 23.941], [7.477, 6.945, 23.52], [7.477, 0.44, 21.93], [3.977, 0.44, 21.928], [2.228, 4.278, 22.418], [5.728, 8.093, 23.948], [9.228, 5.651, 23.889], [5.619, 4.748, 20.317], [9.624, 3.812, 15.99], [2.335, 1.473, 19.74], [2.129, 2.119, 14.514], [2.17, 8.307, 18.503], [7.274, 1.637, 19.912], [6.346, 7.078, 19.036], [7.481, 3.166, 22.124], [3.978, 5.691, 21.933], [0.481, 5.682, 21.936], [0.216, 1.452, 14.99], [0.479, 3.157, 22.126], [3.977, 6.942, 23.52], [5.725, 0.402, 23.885], [2.226, 9.527, 22.41], [0.7, 9.839, 18.372], [0.477, 8.406, 22.117], [2.23, 5.649, 23.89], [5.729, 4.282, 22.414], [3.958, 9.312, 18.256], [4.085, 0.119, 19.8], [0.589, 1.826, 17.806], [5.727, 9.53, 22.416], [9.231, 4.28, 22.417], [7.617, 8.691, 19.542], [9.282, 9.717, 20.342], [7.549, 0.126, 18.592], [9.312, 3.397, 18.052], [5.329, 1.655, 19.665], [2.226, 2.839, 23.946], [8.376, 1.847, 16.903], [3.978, 3.165, 22.129], [7.433, 3.41, 18.956], [9.28, 4.566, 20.331], [3.845, 5.593, 19.749], [5.84, 9.539, 20.339], [9.226, 0.399, 23.884], [3.978, 8.413, 22.131], [0.477, 0.433, 21.932], [3.72, 6.676, 17.905], [8.855, 7.1, 19.979], [7.476, 5.692, 21.936], [0.082, 6.859, 15.065], [9.273, 6.972, 16.65], [9.228, 2.841, 23.943], [5.726, 5.651, 23.888], [7.855, 0.736, 14.816], [7.478, 1.696, 23.513], [0.136, 6.038, 19.727], [7.477, 8.414, 22.129], [2.226, 0.397, 23.882], [3.976, 1.692, 23.514], [7.46, 5.449, 19.696], [2.103, 6.82, 19.918], [9.393, 1.936, 19.73], [1.034, 3.793, 13.609], [6.431, 5.841, 13.802], [2.477, 0.982, 16.062], [3.779, 5.162, 16.391], [8.691, 5.464, 17.914], [0.82, 0.161, 16.621], [7.883, 8.391, 17.372], [9.65, 5.265, 13.896], [3.453, 8.843, 13.38], [8.967, 2.281, 14.987], [1.836, 9.023, 16.388], [5.678, 4.051, 12.875], [5.473, 7.95, 16.934], [1.878, 7.988, 14.529], [9.663, 9.77, 16.145], [8.129, 6.157, 15.15], [8.49, 3.412, 13.622], [0.607, 4.393, 18.468], [3.741, 4.169, 18.155], [2.952, 6.465, 15.415], [6.047, 9.957, 16.351], [3.1, 3.61, 15.574], [5.51, 5.508, 15.953], [7.788, 10.417, 16.596]]}, "structure_after_r2SCAN": {"cell_angstrom": [10.5, 10.5, 29.0], "elements": "O O O O O O Si O O O O Si O Si O O O O O O Si Si O O O Si O O Si Si O O Si O O O Si Si O O O Si O Si O Si O O O O O Si Si Si O O Si Si O Si O Si O Si O O O Si O O O Si O Hf Hf O O Hf O Hf Hf O O Hf O O Hf O O O O O Hf Hf Hf O O O O O O Hf O Hf O O O Hf O Hf O Hf Hf Hf O O Hf O O O O O O Hf O O O O O O O O Hf O O O Hf Hf O O Hf Hf O O O Y O Ta O Ta O Y O Ta O O Y Y O O O O O O O O O Ta", "tags": "011100101001001010101011100101000010110010110100011001110010010011011101122211221122222221111111222122221222111221111121211112221121122121222111111111111111111111111111", "positions_angstrom": [[5.513, 0.102, 5.366], [9.563, 0.571, 9.547], [8.248, 6.359, 12.035], [6.665, 7.065, 9.951], [1.048, 9.253, 6.129], [4.401, 6.578, 8.254], [4.302, 3.787, 9.452], [0.268, 1.223, 5.324], [5.446, 1.232, 12.393], [9.171, 1.807, 7.311], [7.974, 6.078, 5.196], [4.85, 2.711, 12.13], [6.774, 4.021, 6.175], [9.333, 6.546, 7.938], [7.949, 0.529, 11.701], [2.059, 8.61, 8.443], [8.685, 8.745, 10.704], [5.366, 3.629, 8.256], [9.254, 6.542, 9.546], [2.837, 3.448, 8.816], [5.364, 7.591, 9.147], [8.251, 4.642, 5.975], [4.177, 5.141, 10.376], [5.77, 7.692, 14.361], [3.249, 2.928, 12.671], [6.03, 10.327, 8.38], [4.247, 4.987, 6.212], [6.197, 0.163, 9.94], [10.263, 1.562, 8.463], [2.677, 8.457, 9.94], [8.074, 7.434, 7.383], [4.642, 2.486, 5.957], [9.298, 1.867, 5.69], [9.106, 3.44, 5.253], [10.477, 10.416, 11.858], [2.879, 0.58, 5.865], [6.369, 0.173, 11.574], [2.117, 4.101, 12.451], [4.71, 0.629, 7.839], [7.489, 8.835, 5.27], [2.129, 0.645, 13.091], [4.408, 0.924, 6.249], [2.353, 7.066, 10.744], [1.529, 0.376, 11.633], [7.22, 0.104, 7.326], [3.576, 6.21, 11.428], [5.75, 8.758, 8.142], [9.016, 5.047, 7.364], [2.831, 7.26, 6.308], [1.711, 1.662, 10.648], [2.198, 9.686, 10.804], [1.318, 0.357, 6.245], [1.547, 7.996, 7.035], [1.614, 3.048, 9.826], [2.732, 5.581, 12.722], [1.556, 4.219, 10.943], [7.268, 7.373, 5.95], [4.265, 6.544, 6.632], [6.024, 9.23, 12.198], [5.257, 3.793, 6.644], [1.049, 0.831, 7.782], [5.02, 8.281, 13.054], [5.643, 7.14, 5.99], [7.098, 10.354, 5.714], [4.702, 2.671, 10.52], [4.294, 8.38, 10.076], [0.276, 7.023, 7.318], [9.159, 10.289, 10.92], [4.894, 6.833, 12.158], [0.218, 2.997, 9.039], [8.124, 0.929, 5.052], [8.185, 7.172, 10.635], [2.169, 9.152, 20.012], [0.328, 1.325, 23.207], [0.328, 6.58, 23.205], [5.581, 2.478, 23.628], [2.288, 3.819, 19.987], [1.976, 2.688, 18.2], [9.082, 7.73, 23.63], [9.079, 9.165, 22.101], [0.124, 0.291, 19.579], [0.331, 6.944, 17.725], [2.073, 7.728, 23.631], [7.328, 6.582, 23.21], [7.328, 0.076, 21.62], [3.827, 0.076, 21.618], [2.078, 3.914, 22.108], [5.579, 7.729, 23.637], [9.079, 5.288, 23.578], [5.479, 4.438, 20.019], [9.593, 3.543, 15.821], [2.168, 1.118, 19.369], [1.969, 2.104, 14.446], [2.066, 7.972, 18.342], [7.101, 1.406, 19.666], [6.271, 6.808, 18.692], [7.332, 2.802, 21.814], [3.828, 5.327, 21.623], [0.331, 5.319, 21.625], [0.089, 1.28, 14.743], [0.33, 2.793, 21.816], [3.828, 6.578, 23.209], [5.575, 0.038, 23.575], [2.077, 9.163, 22.1], [0.667, 9.563, 18.054], [0.328, 8.043, 21.807], [2.081, 5.286, 23.58], [5.58, 3.918, 22.104], [3.758, 9.07, 17.915], [3.932, -0.152, 19.492], [0.178, 1.525, 17.692], [5.578, 9.166, 22.106], [9.082, 3.916, 22.107], [7.47, 8.416, 19.226], [9.168, 9.384, 20.016], [7.426, -0.089, 18.339], [9.181, 3.139, 17.862], [5.152, 1.385, 19.388], [2.076, 2.475, 23.636], [8.111, 1.704, 16.616], [3.829, 2.801, 21.819], [7.269, 3.164, 18.678], [9.139, 4.248, 20.007], [3.656, 5.173, 19.509], [5.67, 9.21, 20.012], [9.077, 0.035, 23.574], [3.829, 8.05, 21.82], [0.328, 0.069, 21.622], [3.631, 6.404, 17.82], [8.729, 6.822, 19.708], [7.327, 5.328, 21.626], [0.092, 6.668, 14.852], [9.194, 6.785, 16.428], [9.079, 2.477, 23.633], [5.576, 5.287, 23.578], [7.766, 0.524, 14.553], [7.329, 1.332, 23.203], [-0.015, 5.72, 19.431], [7.327, 8.05, 21.819], [2.077, 0.033, 23.572], [3.827, 1.328, 23.204], [7.306, 5.187, 19.398], [1.934, 6.472, 19.709], [9.17, 1.653, 19.613], [0.904, 3.661, 13.403], [6.404, 5.645, 13.706], [2.221, 1.446, 16.301], [3.721, 5.065, 16.209], [8.661, 5.25, 17.67], [0.619, -0.003, 16.376], [7.746, 8.195, 17.065], [9.594, 5.164, 13.615], [3.521, 8.733, 13.218], [8.82, 2.131, 14.773], [1.794, 9.207, 15.795], [5.602, 3.922, 12.768], [5.236, 7.808, 16.638], [1.91, 7.771, 14.239], [9.505, 9.604, 15.952], [8.124, 5.948, 14.959], [8.333, 3.35, 13.48], [0.523, 4.085, 18.187], [3.584, 3.88, 17.783], [3.272, 6.747, 15.452], [5.843, 9.836, 16.132], [2.863, 3.831, 15.136], [5.47, 5.197, 15.757], [7.595, 10.242, 16.338]]}, "run_times": ["melt and quench of 2 cells with the learned potential PET-MAD, 64 runs (168 atoms): 2,266 to 6,217 s each on 4 vCPUs (AMD EPYC, Intel Xeon).", "r²SCAN relaxation, 128 runs (168 atoms): 132 to 744 s each on 16 vCPUs (AMD EPYC, Intel Xeon).", "HSE06 single point, 4 runs (168 atoms): 416 to 631 s each on 16 vCPUs (AMD EPYC)."]}